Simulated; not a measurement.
{"formula": "Na5Tb4Si4O16F", "space_group": "I-4", "property": "refractive index and optical absorption", "method": {"name": "r²SCAN by independent particles, moved to HSE06's gap, without excitons, local fields, phonons or spin–orbit coupling", "program": "our DFT code"}, "notes": ["The 4f electrons of Tb are held in the core, so every transition from or to them is missing, and the real crystal can absorb light below these onsets.", "The onsets share the error of HSE06's gap. In our tests on 19 crystals other than halides to which it gave over 6 eV, HSE06 missed the measured gap, mostly an edge of absorption, by 0.65 eV on average, and was usually too narrow.", "The remaining notes are on the crystal's structure and ground state.", "Tb is calculated as trivalent, with its 4f electrons held in the core, so their moment and levels are left out. Its PAW file is pslibrary's, regenerated with an added f projector that was set by agreement with VASP.", "Tb's filled 4f level can really lie above the anions' bands, and narrow the gap greatly.", "The gap in r²SCAN is usually too narrow, unless a real 4f level lies inside it."], "structure": {"cell": {"a": 11.59, "c": 5.411}, "sites": [["Na", "2a", 0, 0, 0], ["Na", "8g", 0.0891, 0.3945, 0.4889], ["Tb", "8g", 0.1157, 0.8177, 0.4761], ["Si", "8g", 0.1036, 0.2471, 0.9891], ["O", "8g", 0.0339, 0.208, 0.7416], ["O", "8g", 0.0486, 0.1853, 0.2313], ["O", "8g", 0.1092, 0.3869, 0.0191], ["O", "8g", 0.2032, 0.7644, 0.0657], ["F", "2b", 0, 0, 0.5]], "relaxed_in": "r²SCAN", "starting_structure": "a calculated one from the Materials Project"}, "values": {"refractive_index_at_long_wavelengths": 1.7, "electronic_permittivity": 2.88, "refractive_index_at_589_nm": 1.71, "refractive_index_at_589_nm_by_polarisation": {"across c": 1.72, "along c": 1.71}, "birefringence_at_long_wavelengths": 0.007, "birefringence_at_589_nm": 0.007, "abbe_number": 62, "onset_of_direct_absorption_at_1_per_μm_eV": 6.97, "onset_above_band_gap_eV": 0.35, "onset_of_direct_absorption_at_10_per_μm_eV": 7.7, "direct_absorption_at_589_nm_per_μm": 0, "efficiency_of_an_ideal_solar_cell_0.5_μm_thick_by_direct_absorption_percent": 0.0}, "ground_state": {"method": "r²SCAN", "program": "our DFT code", "energy_above_hull_meV_per_atom": 0, "magnetic_order_without_4f_moments": "none"}, "notes_on_the_results": {"notes": ["Every transition is moved up by 1.00 eV, which makes the least direct gap 6.67 eV, as in HSE06. The band gap in HSE06 is 6.62 eV, and without phonons nothing is absorbed between the two.", "The transition across r²SCAN's least direct gap, at Γ, is forbidden or nearly so: its Kane energy 2|p|²/m is under 0.01 eV. The first transition at that point whose mean Kane energy is 1 eV or more lies 0.35 eV higher.", "Some polarisation reaches 1 per μm at 6.77 eV, and at 7.06 eV all of them do, a spread of 0.29 eV. By axis, it is first reached at 7.06 eV across c and 6.77 eV along c.", "Up to 14 eV, the mean ε₂, smoothed, has a peak of 3.8 at 11.1 eV."], "on_the_method": {"known_error": "We have no test with 4f electrons held in the core, and in our tests on 54 other crystals with direct gaps over 1.2 eV, it missed the refractive index measured below the gap by 3% on average."}}, "run_times": {"this_property": ["Our DFT code, HSE06 single point with band energies (30 atoms, 24 k-points, bands at 2 k-points): 2.0 min on 16 vCPUs (AMD EPYC).", "Our DFT code, r²SCAN single point with independent-particle optics, 2 runs (30 atoms, 45 k-points): 37 s (1 k-point for the optics, 78 empty bands) and 9.7 min (108 empty bands) on 4 vCPUs (AMD EPYC).", "Together these used 74 vCPU-minutes."]}}